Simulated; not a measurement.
{"formula": "FeZr6Br14", "space_group": "Cmce", "property": "refractive index and optical absorption", "method": {"name": "r²SCAN+rVV10 by independent particles, moved to HSE06's gap, without excitons, local fields, phonons or spin–orbit coupling", "program": "dft", "known_error": "In our tests on 54 crystals with direct gaps over 1.2 eV, it missed the refractive index measured below the gap by 3% on average, while Abbe numbers were about a quarter too high, and absorption near the edge was often only half the measured."}, "notes": ["The onsets share the error of HSE06's gap. In our tests on eight compounds of Cr, Fe, Co or Ni without moments, HSE06's gap was always wider than the measured one, by 0.5 to 2.3 eV, about as much as it lay above plain r²SCAN's.", "Coordinates of k are in the reciprocal axes of the conventional cell.", "The remaining notes are on the crystal's structure and ground state.", "The gap of a halide in r²SCAN+rVV10 is typically 25 to 35% too narrow, by our tests."], "caution": "Some of these results are doubtful; see the notes after them.", "values": {"refractive_index_at_long_wavelengths": 2.37, "electronic_permittivity": 5.6, "refractive_index_at_589_nm": 2.71, "refractive_index_at_589_nm_by_polarisation": {"along a": 2.74, "along b": 2.68, "along c": 2.72}, "birefringence_at_long_wavelengths": 0.027, "birefringence_at_589_nm": 0.063, "abbe_number": null, "onset_of_direct_absorption_at_1_per_μm_eV": 2.22, "onset_above_band_gap_eV": 0.1, "onset_of_direct_absorption_at_10_per_μm_eV": 2.38, "direct_absorption_at_589_nm_per_μm": 0, "efficiency_of_an_ideal_solar_cell_0.5_μm_thick_by_direct_absorption_percent": 17.2}, "structure": {"cell": {"a": 14.995, "b": 13.415, "c": 12.249}, "sites": [["Fe", "4a", 0, 0, 0], ["Zr", "8f", 0, 0.1497, 0.1089], ["Zr", "16g", 0.1175, 0.0707, 0.883], ["Br", "8d", 0.2543, 0, 0], ["Br", "8e", 0.25, 0.3434, 0.25], ["Br", "8f", 0, 0.1556, 0.7353], ["Br", "16g", 0.125, 0.0889, 0.2507], ["Br", "16g", 0.1249, 0.2456, 0.9916]], "relaxed_in": "r²SCAN+rVV10", "starting_structure": "a calculated one from the Materials Cloud three-dimensional crystals database, as copied in the data set Massive Atomic Diversity"}, "ground_state": {"method": "r²SCAN+rVV10", "program": "dft", "energy_above_hull_meV_per_atom": 0, "magnetic_order": "none"}, "notes_on_the_results": {"notes": ["Every transition is moved up by 0.55 eV, which makes the least direct gap 2.20 eV, as in HSE06. The band gap in HSE06 is 2.12 eV, and without phonons nothing is absorbed between the two.", "The transition across r²SCAN+rVV10's least direct gap, at the zone-boundary point k = (1, 0, 0), is forbidden or nearly so: its Kane energy 2|p|²/m is under 0.01 eV. The first transition at that point whose mean Kane energy is 1 eV or more lies 1.83 eV higher.", "The polarisations' onsets lie close together: their spread, from where one reaches 1 per μm to where all do, is 0.02 eV.", "Up to 9 eV, the mean ε₂, smoothed by 0.1 eV, has peaks of 3.4 at 2.5 eV, 3.0 at 3.1 eV, 10 at 4.5 eV and 5.1 at 7.7 eV.", "The mean index rises by 0.0206 from 656 to 486 nm, for an Abbe number of 83.6, which doesn't count, since the crystal absorbs at or near those wavelengths.", "Sunlight (AM1.5G) offers 12.1 mA/cm² above the band gap of 2.12 eV, of which a film 500 nm thick on a mirror, with no reflection at its front, absorbs 10.3 by direct transitions. With only the radiative loss of a perfect absorber with that gap, a film's efficiency would be 17.2%.", "If this gap lies between the filled and the empty d levels of Fe, HSE06 may overstate it, since in pyrite it sets such levels over 1 eV farther apart than GW does (Zhang and Jiang, 2021, Front. Chem. 9, 747972). The onsets would then be too high, and the index too low."]}, "run_times": {"this_property": ["HSE06 single point with band energies (42 atoms, 4 k-points, bands at 5 k-points): 37 s on 32 vCPUs (AMD EPYC).", "r²SCAN+rVV10 single point with independent-particle optics (42 atoms, 16 k-points, 8-point k-mesh for the optics, 472 bands, k·p interpolation between the k-points): 1.7 min on 16 vCPUs (AMD EPYC).", "r²SCAN+rVV10 single point with independent-particle optics (42 atoms, 16 k-points, 1 k-point for the optics, 147 empty bands): 69 s on 16 vCPUs (AMD EPYC).", "Together these used 66 vCPU-minutes."]}}